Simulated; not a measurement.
{"formula": "NiCrN2", "space_group": "I-42d", "property": "electric field gradients and quadrupole couplings", "method": {"name": "r²SCAN", "program": "our DFT code", "known_error": "In our tests on 74 crystals, none a known magnet or with a U, 83 quadrupole couplings lay typically 10% from the measured ones, but small ones can be far off, and in four salts with nearly degenerate d orbitals Fe's Mössbauer splittings were mostly 1.6 to 3 times too large."}, "notes": ["The gradients are for atoms at rest. Vzz is the tensor's principal value of largest size. A coupling is the size of eQVzz/h, for the isotope's tabulated quadrupole moment Q (Stone, IAEA, INDC(NDS)-0833, 2021).", "The gradient at Ni is less sure than the known error says. In our repeats of gradients over 0.3 × 10²¹ V/m² that passed our other checks, our DFT code's and VASP's sizes differed by over a quarter at 17 of 48 sites of Ni and 12 of 44 of Ir, against 4% of all others.", "The gradients are those of the magnetic state, whose order, uneven filling of the orbitals or slight distortion can give a site a gradient or an asymmetry that the structure's symmetry forbids. Where it makes a site's atoms differ, the largest is given. An NQR line leaves out the hyperfine field of that order, which would split it.", "The remaining notes are on the crystal's structure and ground state.", "r²SCAN can give a metal moments that are too large, or that the real one lacks, and can choose the wrong order."], "caution": "Some of these results are doubtful; see the notes after them.", "structure": {"cell": {"a": 4.354, "c": 8.671}, "sites": [["Ni", "4a", 0, 0, 0], ["Cr", "4b", 0, 0, 0.5], ["N", "8d", 0.2715, 0.25, 0.125]], "relaxed_in": "r²SCAN", "starting_structure": "a calculated one from the Alexandria database"}, "values": {"sites": {"Ni": {"Vzz_1e21_V_per_m2": 0.77, "asymmetry": 0.0, "isotope": "61Ni", "quadrupole_coupling_size_MHz": 3.02, "highest_NQR_line_MHz": 1.51}, "Cr": {"Vzz_1e21_V_per_m2": -1.0, "asymmetry": 0.0, "isotope": "53Cr", "quadrupole_coupling_size_MHz": 3.62, "highest_NQR_line_MHz": 1.81}, "N": {"Vzz_1e21_V_per_m2": -1.35, "asymmetry": 0.67, "Vzz_axis": "at 33° to its shortest bond (to Cr)", "isotope": "14N", "quadrupole_coupling_size_MHz": 0.669, "highest_NQR_line_MHz": 0.614}}}, "ground_state": {"method": "r²SCAN", "program": "our DFT code", "energy_above_hull_meV_per_atom": 106, "magnetic_order": "ferrimagnetic"}, "notes_on_the_results": {"notes": ["By Löwdin's projections, N's p orbital along the axis of Vzz holds 1.40 electrons, and the two across it 1.41 each on average. These counts move charge from anions to cations, so they compare only between sites with like neighbours, and to about 0.03 electron. In our tests an imbalance of under 0.2 electron followed the gradient poorly.", "At Ni and Cr, a coarser mesh of k-points may change the gradient by up to a quarter, or by 0.04 × 10²¹ V/m² where it is small."]}, "run_times": {"this_property": ["Our DFT code, r²SCAN single point with electric field gradients, 2 runs (8 atoms, spin-polarised): 27 s (2,304 k-points) and 44 s (4,800 k-points) on 16 vCPUs (AMD EPYC).", "Our DFT code, r²SCAN single point (8 atoms, 1,024 k-points, spin-polarised): 1.8 min on 4 vCPUs (Intel Xeon).", "Together these used 26 vCPU-minutes."]}}